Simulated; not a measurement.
{"formula": "BaIn2O4", "space_group": "P2_1/c", "property": "point defect", "of": {"defect": "In vacancy", "site": ["In", "4e", 0.4445, 0.2462, 0.4462]}, "method": {"name": "HSE06 supercell at one k-point, with the atoms relaxed from where r²SCAN left them after a search in PBEsol, and corrected for its size, with r²SCAN's changes of energy in a larger supercell of 224 atoms", "program": "VASP 6.6.1, with our DFT code for the band gap and the permittivities, and pydefect 0.10.1 for the correction", "known_error": "This sort of defect wasn't checked systematically, but donors' levels deeper than 0.1 eV were 0.3 eV from measured ones on average, and anion vacancies' 0.5 eV; those tests had no larger supercell and no relaxation in the hybrid."}, "notes": ["At a charge of −1 or above, the vacancy's holes can bond the anions around it in many ways. So further starting structures brought those anions together, or moved one towards the empty site. The most promising new structures, if any, were also relaxed in r²SCAN, and count where it finds them clearly lower. A still lower one isn't ruled out.", "Only the nearest neighbours are listed, so longer bonds may be left out. An element's sites are numbered in the order in which the structure lists them.", "The remaining notes are on the crystal's structure and ground state.", "The gap of an oxide of Zn, Cd, In or tetravalent Sn in r²SCAN is often half the real one."], "caution": "Some of these results are doubtful; see the notes after them.", "values": {"host_band_gap_eV": 2.78, "stable_charges": null, "transition_levels": [{"charges": "+3/+2", "above_valence_band_eV": 0.42, "below_conduction_band_eV": 2.36}, {"charges": "+2/+1", "above_valence_band_eV": 0.65, "below_conduction_band_eV": 2.13}, {"charges": "+1/0", "above_valence_band_eV": 1.08, "below_conduction_band_eV": 1.7}, {"charges": "0/-3", "above_valence_band_eV": null, "below_conduction_band_eV": null}]}, "structure": {"cell": {"a": 10.424, "b": 5.847, "c": 14.478, "beta": 110.06}, "sites": [["Ba", "4e", 0.0799, 0.2438, 0.4384], ["Ba", "4e", 0.2461, 0.7436, 0.3092], ["In", "4e", 0.0821, 0.2433, 0.1864], ["In", "4e", 0.2729, 0.7496, 0.5701], ["In", "4e", 0.3784, 0.2457, 0.6929], ["In", "4e", 0.4445, 0.2462, 0.4462], ["O", "4e", 0.0089, 0.0175, 0.2677], ["O", "4e", 0.0914, 0.6948, 0.4463], ["O", "4e", 0.1881, 0.0419, 0.6149], ["O", "4e", 0.2155, 0.5069, 0.6543], ["O", "4e", 0.2833, 0.2025, 0.8168], ["O", "4e", 0.367, 0.5755, 0.9803], ["O", "4e", 0.419, 0.0523, 0.065], ["O", "4e", 0.4614, 0.5958, 0.1917]], "relaxed_in": "r²SCAN", "starting_structure": "a calculated one from the Materials Project"}, "ground_state": {"method": "r²SCAN", "program": "our DFT code", "energy_above_hull_meV_per_atom": 20, "magnetic_order": "none"}, "notes_on_the_results": {"notes": ["Charges from +3 to −3 were calculated, in a supercell of 112 atoms whose images lie 11.7 Å apart. There, at one mean-value k-point, away from Γ, VASP relaxed 201 defect structures with PBEsol, and then, with r²SCAN, the best at each charge that the defect held. A relaxation stops, often at its first step in the second functional, once it is predicted to gain under 4 meV more in the first or 8 meV in the second, and that gain is counted. One that runs out of steps may have up to 50 meV left. The size correction (after Kumagai and Oba) uses a static permittivity of 16 to 33 by axis. Each of three sites of In had its own search through the charges. The numbers here are for the site In4, on which the defect costs least in r²SCAN, to within 0.1 eV, in mid-gap. Of the four sites that In has, only three were calculated.", "VASP then relaxed the perfect cell and seven of the defect's structures in HSE06, on the same lattice. The perfect cell's atoms moved by up to 0.03 Å, which gained 0.05 eV, and the defect's structures were given the same moves beforehand. The valence-band top is the perfect cell's highest level, moved by r²SCAN's step from its k-point to the true top. The gap of 2.78 eV is HSE06's by our DFT code on r²SCAN's structure, plus the 0.07 eV by which relaxing widened it at the cell's k-point.", "The study in r²SCAN has these doubts. The closed shell at a charge of −1 came out unstable beside a stable open one, from whose structure it wasn't started. So a lower form or spin of it may have been missed, and its energy and levels aren't settled. That charge may be the lowest in mid-gap, so the energy there isn't settled. The hybrid started only from its structures, so a level beside a charge of −1 isn't settled here either.", "With r²SCAN, VASP also relaxed the states that are stable or nearly so in a larger supercell, of 224 atoms whose images lie 14.7 Å apart, and corrected them likewise. That changed their energies by +0.01 eV at +3, +0.01 eV at +2, +0.02 eV at +1, +0.06 eV at 0, +0.01 eV at −1, 0.00 eV at −2 and 0.00 eV at −3. HSE06 wasn't run in that cell, and its energies at those charges are given the same changes.", "As the Fermi level rises through the gap, the defect's charge seems to go from +3 to +2, then +1, then 0, then −3. (+3/+2) lies 0.42 eV above the valence-band top and 2.36 eV below the conduction-band bottom. (+2/+1) lies 0.65 eV above the valence-band top and 2.13 eV below the conduction-band bottom. (+1/0) lies 1.08 eV above the valence-band top and 1.70 eV below the conduction-band bottom. (0/−3) isn't settled, and came out 1.45 eV above the valence-band top and 1.33 eV below the conduction-band bottom. It takes more than one electron at once (negative U), and there the charge −1 lies 0.29 eV higher and −2 lies 0.35 eV higher.", "Counting from the valence-band top, the study from r²SCAN's energies, in HSE06's gap of 2.71 eV on r²SCAN's structure, has (+3/+2) at 0.36 eV; (+2/+1) at 0.63 eV; (+1/0) at 0.87 eV; (0/−3) at 1.34 eV. Not all of that study's levels are settled.", "At a charge of −3, its 5 nearest O (at first 2.06 to 2.33 Å away) move by 0.1 to 0.6 Å outwards. At a charge of 0, with one unpaired electron and 92% of the atoms' spin on two O, one O atom nearby moves 3.8 Å, into the empty site, and then has 1 O at 1.31 Å. At a charge of +1, one O atom nearby moves 2.3 Å, into the empty site, and then has 2 O at 1.43 Å. At a charge of +2, with one unpaired electron and 95% of the atoms' spin on three O, one O atom nearby moves 2.2 Å, into the empty site, and then has 2 O at 1.33 Å. At a charge of +3, one O atom nearby moves 2.2 Å, into the empty site, and then has 2 O at 1.39 to 1.46 Å, while one other O atom moves 1.3 Å towards the site, and 4 atoms have between them formed 3 O–O bonds of 1.39 to 1.46 Å.", "At a charge of −1 it can rearrange, but the best such structure that was found misses being stable by 0.29 eV where it comes nearest: one O atom nearby moves 3.5 Å, into the empty site, and then has 1 O at 1.47 Å.", "The defect's own relaxation in HSE06 gained 0.14 eV at +3, 0.32 eV at +2, 0.13 eV at +1, 0.16 eV at 0, 0.06 eV at −1, 0.05 eV at −2 and 0.04 eV at −3.", "The following capture's numbers are only for information, and aren't settled, since one of its two states isn't counted as stable. At a charge of −2 the defect can capture an electron from the conduction-band bottom, which frees 1.68 eV. The atoms then move, by 4.7 amu^½ Å in mass-weighted distance, and give 1.20 eV to phonons, so the emission peaks at 0.48 eV. Of that relaxation, 0.28 eV is the correction for the cell's size, mostly for the ions' polarisation beyond it. The motion and its forces are only those within the cell. By the forces that set off that motion, the phonons' mean energy is 41 meV, and so the Huang–Rhys factor is 29. That makes the band 0.52 eV wide at half its height in the cold, and 0.64 eV at 300 K. The two states' parabolas cross 0.05 eV up, which is the classical barrier to capture without light. Any error in HSE06's gap passes into these energies. This capture is at the level (−2/−3), 1.10 eV above the valence-band top and 1.68 eV below the conduction-band bottom. That isn't among the levels above, since the state at a charge of −2 misses being stable by 0.35 eV where it comes nearest. In that state, with one unpaired electron and 82% of the atoms' spin on one O, its 5 nearest O (at first 2.06 to 2.33 Å away) move by 0.1 to 0.6 Å outwards.", "The levels on the other sites are only for information, and are from r²SCAN's energies in the first supercell, counted from HSE06's valence-band top. On In2 it costs 0.38 eV more in mid-gap, and has (+3/+2) at 0.37 eV; (+2/+1) at 0.79 eV; (+1/0) at 1.23 eV; (0/−3) at 1.54 eV. On In1 it costs 0.73 eV more in mid-gap, and has (+3/+2) at 0.23 eV; (+2/+1) at 0.81 eV; (+1/−2) at 1.46 eV; (−2/−3) at 1.62 eV. Another site is within 0.1 eV of the cheapest somewhere in the gap, and its donor level may differ from the reported site's by over 0.25 eV, so the real crystal may have both sites' levels.", "The charge +2 is stable by only 0.12 eV, which is within this method's error, so it may not be stable at all. In the study in r²SCAN, the last hole at a charge of +3 is bound hardly more deeply, if at all, than one that traps itself in the perfect crystal, which gains 0.39 eV with its self-interaction avoided. So it may belong or pass to the host, and that charge may not be stable. HSE06 often makes so wide a gap too narrow, by a few tenths of an eV or, in the widest, by over 2 eV, so levels may lie further from one edge or both than is given, and one just inside the true gap may be missed.", "The remaining notes are on the crystal's structure and ground state.", "The crystal lies 20 meV per atom above another structure of this formula, one from OQMD in space group P2_1/m."]}, "run_times": {"this_property": ["Our DFT code, r²SCAN single point (56 atoms, 12 k-points): 59 s on 4 vCPUs (Intel Xeon Platinum 8124M).", "Our DFT code, HSE06 single point with band energies (56 atoms, 12 k-points, bands at 7 k-points): 13 min on 32 vCPUs (Intel Xeon).", "Our DFT code, r²SCAN single point with band energies (56 atoms, 30 k-points, bands at 4 k-points): 38 s on 4 vCPUs (Intel Xeon 6975P-C).", "Our DFT code, r²SCAN DFPT Γ-point phonons, permittivity and Born charges with their ground state (56 atoms, 18 k-points, further k-points of its own for the field's response): 10 min on 16 vCPUs (AMD EPYC).", "pydefect, finite-size charge corrections, 250 runs: 2 to 11 s each on 4 vCPUs, summing to 12 min.", "Its runs, timed or not, include those on the perfect crystal, and the semilocal search for the defect's structures."]}}